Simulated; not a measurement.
{"step": "Ru(CH2CHCHCH2)(CO)3* → Ru(CO)3* + CH2CHCHCH2*", "face": "Ru(0001)", "about": "Part of a network of reactions for the thermal atomic layer deposition of Ru on itself. The slab was cut from the crystal at rev-vdW-DF2's lattice (a = 2.711, c = 4.276 Å), and is 6.4 Å thick, with its lowest 50% of atoms held. In rev-vdW-DF2's tests of this slab with Cl, CO and an adatom, a finer k-mesh than the energies' moved an energy of adsorption by up to 0.01 eV (0.5%), a wider cell (where the site was the same) by 0.01 eV (0.6%), and more held layers by 0.07 eV (3.3%), where the percentages are of those energies' mean size.", "method": "Plane-wave PAW DFT in our DFT code. rev-vdW-DF2 made the structures and vibrations, from starts that learned potentials proposed, and r²SCAN+rVV10, optB88-vdW and RPBE are single points on those structures. optB88-vdW is close kin to rev-vdW-DF2, so their agreement shows little, and RPBE has no dispersion, so it binds large fragments too weakly. A star marks what is adsorbed. Each fragment is alone in its cell on a clean face, where a film that grows is crowded and rough. Energies are electronic, with no zero-point energy unless they say so. The slab is Ru100, with its lowest 50 atoms held, in a cell of 1.59 nm² by 25 Å, with a dipole correction. Its k-mesh is 2×2 shifted for structures and 3×3 shifted for energies, which are extrapolated from a Gaussian smearing of 0.2 eV. Each energy had a search for lower electronic states. rev-vdW-DF2's also tested for a magnet, and the other methods have spin only where it found one. Wavenumbers are with the slab held still, so by the reduced mass the stretch of a bond to one of its atoms is too low, by up to about half where that atom is much the lighter. Reactants and products are each at their lowest found, and apart, from runs that aren't among those timed here. For a metal complex that any cycle doses, a whole silane, H2, O2, O3 and N2O, that is only among the forms in which it lands from the gas. Free molecules and solids were relaxed in rev-vdW-DF2 too, in cells and meshes of their own, and each method has one cutoff for them and the slab. Atoms count as bonded within 1.22 times the sum of their covalent radii plus 0.1 Å, and hollows of different stacking aren't told apart.", "search": "The learned potential PET-MAD began 32 scans, and refined the lowest, which it also tried at 24 other places. Another learned potential climbed from 32 copies of the lowest tops. DFT tried 1 of the lowest paths, and a lower one may exist. Moves between sites and conformers are taken to be faster than the step. One calculator jumped between all these structures, which is the likely cause of any warning on its trajectory's energy.", "known_errors": ["Against 15 barriers of small molecules on Ru, Rh, Ir and NiAl, derived from measurements (three are those of functionals that match molecular beams, one of them RPBE), the mean absolute error was 0.41 eV (46% of the mean size) in rev-vdW-DF2, 0.50 (55%) in r²SCAN+rVV10, 0.35 (39%) in optB88-vdW and 0.16 (18%) in RPBE. On average rev-vdW-DF2 put the 7 from the gas 0.56 eV (77%) too low, the 5 splittings on the surface 0.29 eV (31%) too low and the 3 recombinations 0.28 eV (22%) too high. In rev-vdW-DF2, 29 differences between them of over 0.2 eV (0.87 on average) were 58% off, and 86% had the right sign. So rev-vdW-DF2 missed our pass mark (0.2 eV and 25%, with differences under 50% off and 85% right in sign). RPBE met it. Trends between faces are barely tested. No measured case had a halogen, a precursor or a large ligand, or was on Mo or a silicide.", "In all 26 whole reactions that were checked against tabulated enthalpies (of metal halides, carbonyls and RuO₄), all four methods put the way from the gaseous precursor to the film too far uphill, by a mean 1.6 to 1.9 eV a molecule (47% to 57% of the mean size). Their spread doesn't show this error, and how it's shared among the steps is unknown.", "A random 162 steps were searched again on PET-MAD alone, about three times as hard and from another seed. In rev-vdW-DF2 its top was over 0.1 eV lower (about 14% of a typical barrier) in 24, and that much higher in 11. Only 10 of the lower ones were converged saddles that lead to the products, and those were at most 0.5 eV lower.", "As a test of the program alone, VASP made r²SCAN+rVV10 single points on the same structures for 1099 steps of smaller fragments without spin. Its barriers differed from our DFT code's by a mean 0.004 eV (0.6% of their mean size), and by at most 0.03."], "outcome": "The top is a saddle that was converged on DFT's forces, with a negative curvature along its mode. DFT relaxations from its two sides gave the structures before and after it. Those could stop at 0.05 eV/Å, so either may be a shelf and no true minimum.", "top_above_the_reactants_eV": {"rev-vdW-DF2": 0.32, "r²SCAN+rVV10": 0.38, "optB88-vdW": 0.28, "RPBE": 0.3, "range": "0.10 eV, 31% of their mean size (0.10 eV without RPBE)"}, "top_above_the_free_molecule_eV": {"rev-vdW-DF2": -3.91, "r²SCAN+rVV10": -4.51, "optB88-vdW": -3.73, "RPBE": -1.31, "range": "3.20 eV, 95% of their mean size (0.78 eV without RPBE)", "signs": "agree"}, "reaction_energy_eV": {"rev-vdW-DF2": -0.12, "r²SCAN+rVV10": -0.14, "optB88-vdW": -0.05, "RPBE": -0.18, "range": "0.13 eV, 106% of their mean size (0.09 eV without RPBE)", "signs": "agree"}, "rates": {"about": "By transition-state theory, at kT/h over the highest in free energy of the top and the two sides, with no tunnelling, diffusion or count of equivalent paths. Where two fragments meet, a constant is per site, and is to be multiplied by both coverages. The adsorbate's atoms vibrate harmonically on a rigid slab, with imaginary modes and those under 50 cm⁻¹ raised to that, which understates the entropy of what is loosely bound.", "°C": [200, 300, 400], "forward": {"rev-vdW-DF2_zero_point_change_to_the_top_eV": -0.02, "rev-vdW-DF2_prefactor_over_the_top_at_300_°C_per_s": "1.2e+13", "log10_rate_constant_per_s": {"rev-vdW-DF2": [9.9, 10.5, 10.9], "r²SCAN+rVV10": [9.3, 10.0, 10.5], "optB88-vdW": [10.3, 10.8, 11.2], "RPBE": [10.1, 10.6, 11.0], "range": [1.0, 0.8, 0.7], "range_without_RPBE": [1.0, 0.8, 0.7]}}, "backward": {"rev-vdW-DF2_zero_point_change_to_the_top_eV": 0.02, "rev-vdW-DF2_prefactor_over_the_top_at_300_°C_per_s": "6.3e+12", "log10_rate_constant_per_s": {"rev-vdW-DF2": [7.9, 8.8, 9.4], "r²SCAN+rVV10": [7.1, 8.1, 8.8], "optB88-vdW": [9.1, 9.8, 10.3], "RPBE": [7.5, 8.5, 9.1], "range": [2.0, 1.7, 1.5], "range_without_RPBE": [2.0, 1.7, 1.5]}}, "from_the_gas": {"about": "Of an ideal gas that is trapped at every collision, and then either leaves or takes this step, on 15 sites a nm².", "collisions_per_site_and_s_at_10_Pa": [5200.0, 4700.0, 4400.0], "log10_chance_per_collision": {"rev-vdW-DF2": [0.0, 0.0, 0.0], "r²SCAN+rVV10": [0.0, 0.0, 0.0], "optB88-vdW": [0.0, 0.0, 0.0], "RPBE": [0.0, 0.0, 0.0], "range": [0.0, 0.0, 0.0], "range_without_RPBE": [0.0, 0.0, 0.0]}}}, "in_rev-vdW-DF2": {"apart": {"Ru(CH2CHCHCH2)(CO)3*": "Ru to 3 Ru; C to 1 Ru (×3); C to 3 Ru (×2); H to 1 Ru", "Ru(CO)3*": "Ru to 3 Ru; C to 3 Ru; C to 1 Ru (×2)", "CH2CHCHCH2*": "C to 1 Ru (×2); C to 3 Ru (×2)"}, "along_the_path": {"before": {"eV_against_the_top_on_the_structures_mesh": -0.27, "parting_Ru1–C2_Å": 2.12, "bonded": "Ru to 3 Ru; C to 1 Ru (×5); C to 3 Ru"}, "top": {"eV_against_the_top_on_the_structures_mesh": 0.0, "parting_Ru1–C2_Å": 2.33, "bonded": "Ru to 3 Ru; C to 1 Ru (×5); C to 3 Ru"}, "after": {"eV_against_the_top_on_the_structures_mesh": -0.39, "parting_Ru1–C2_Å": 3.34, "bonded": "Ru to 3 Ru; C to 1 Ru (×4); C to 3 Ru (×3); H to 1 Ru"}}, "at_the_top": {"bonds_to_the_slab_Å": {"Ru1–Ru(s)": [2.46, 2.61, 2.81], "C5–Ru(s)": [2.17], "C7–Ru(s)": [2.26], "C9–Ru(s)": [2.21], "C12–Ru(s)": [2.05], "C14–Ru(s)": [2.06], "C16–Ru(s)": [2.02, 2.1, 2.15]}, "own_bonds_Å": {"Ru1–C2": 2.33, "C2–C5": 1.47, "C5–C7": 1.46, "C7–C9": 1.43, "Ru1–C12": 1.96, "C12–O13": 1.19, "Ru1–C14": 2.09, "C14–O15": 1.18, "Ru1–O17": 2.21, "C16–O17": 1.25}, "bader_charge_e": -1.19, "bader_charges_e": {"Ru1": 0.61, "C2": -0.22, "C5": -0.13, "C7": -0.1, "C9": -0.15, "C12": 0.69, "O13": -1.11, "C14": 0.74, "O15": -1.08, "C16": 0.39, "O17": -1.07}, "work_function_eV": {"clean": 5.29, "with_it": 5.18}, "d_band_centre_of_the_bonded_atoms_when_clean_eV": -1.46, "largest_move_of_a_slab_atom_Å": 0.18, "wavenumbers_cm-1": "128i 47 61 74 101 103 127 178 191 196 211 250 273 299 309 315 333 359 361 381 392 420 437 449 465 485 498 645 703 775 850 890 904 946 1015 1102 1151 1169 1229 1369 1372 1397 1419 1726 1800 2722 2892 2973 2996 3036 3078", "structure_Å": "Ru1 0.00 0.00 2.06; C2 -2.11 0.78 2.68; H3 -2.54 -0.19 2.92; H4 -1.55 1.23 3.52; C5 -3.09 1.71 2.10; H6 -4.15 1.36 2.17; C7 -2.95 3.17 2.19; H8 -1.98 3.55 2.52; C9 -4.08 4.04 2.23; H10 -3.94 5.05 2.63; H11 -5.06 3.61 2.46; C12 0.62 1.86 2.06; O13 0.85 2.69 2.89; C14 1.93 -0.77 2.23; O15 2.60 -1.00 3.18; C16 -0.85 -2.42 1.37; O17 -0.70 -2.04 2.55; Ru(s) 0.56 1.55 0.04; Ru(s) 1.90 -0.84 0.18; Ru(s) -0.81 -0.85 -0.09; Ru(s) -2.16 1.39 0.16; Ru(s) -3.51 3.85 0.10; Ru(s) -2.19 -3.23 0.08; Ru(s) 0.58 -3.26 0.08"}}, "notes": ["Whatever has over nine atoms other than H is in a wider cell than the rest. Each energy is taken against its own cell's clean slab."], "notes_on_the_results": {"doubts": ["Ru(CH2CHCHCH2)(CO)3* has a ligand that touches its Ru only by another atom than the usual C, which is 2.66 Å away.", "Ru(CO)3* has a ligand that touches its Ru only by another atom than the usual C, which is 2.60 Å away."]}, "run_times": ["a search for a fragment's poses with the learned potential PET-MAD (117 atoms): 2,322 s on 16 vCPUs (AMD EPYC).", "a search for a step's saddles with the learned potential PET-MAD (117 atoms): 2,085 s on 16 vCPUs (AMD EPYC).", "rev-vdW-DF2 search for a saddle and its ends in our DFT code, with the learned potential PET-MAD choosing the steps (117 atoms): 1,313 s on 16 vCPUs (AMD EPYC).", "rev-vdW-DF2 relaxation of a slab in our DFT code (100 atoms): 82 s on 16 vCPUs (AMD EPYC).", "rev-vdW-DF2 single point on a slab in our DFT code, with a search for lower electronic states, 3 runs (100 to 117 atoms): 47 to 1,205 s each on 16 vCPUs (AMD EPYC).", "r²SCAN+rVV10 single point on a slab in our DFT code, with a search for lower electronic states, 2 runs (100 to 117 atoms): 266 to 392 s each on 16 vCPUs (AMD EPYC).", "optB88-vdW single point on a slab in our DFT code, with a search for lower electronic states, 2 runs (100 to 117 atoms): 78 to 153 s each on 16 vCPUs (AMD EPYC).", "RPBE single point on a slab in our DFT code, with a search for lower electronic states, 2 runs (100 to 117 atoms): 54 to 126 s each on 16 vCPUs (AMD EPYC).", "searches for saddles and their ends with a learned potential, and not DFT (117 atoms): 37 s on one shared H100.", "rev-vdW-DF2 force constants of an adsorbate by finite differences in our DFT code, 3 runs (117 atoms): 1,470 to 2,407 s each on 16 vCPUs (AMD EPYC)."]}